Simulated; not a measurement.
{"what": "The passage of one Sc atom through monolayer h-BN with a 21.8° tilt boundary of pentagons and heptagons, with B–B bonds.", "series": ["Metals through monolayer h-BN with a 21.8° tilt boundary of pentagons and heptagons, with B–B bonds (the metal changes)", "Sc through openings in monolayer h-BN (the opening changes)"], "method": "Plane-wave PAW DFT in our DFT code, with a smooth cutoff about 510 eV, Gaussian smearing of 0.01 eV, a dipole correction and a search for lower electronic states at each minimum and top. Structures, and every value that names no other method, are from r²SCAN+rVV10 on Γ alone, at its own lattice constant. The values of HSE06+rVV10, rev-vdW-DF2, RPBE are single points at those structures, and not their own minima or saddles. HSE06's rVV10 has our DFT code's own fitted damping. RPBE has no dispersion. The periodic cell is neutral, with one guest, and the sheet free-standing, with no substrate, metal film or field. Energies are static, with no zero-point or thermal terms, and with collinear spin and no spin–orbit coupling.", "search": "The learned potential PET-MAD-S 1.6 proposed the structures: it dropped the atom on up to ten spots of each face (or of one, where they're alike) and put it at 16 random places in the sheet, all within 2.3 Å of the defect's middle, and relaxed 12 ways through, of which 1 had its minima relaxed in DFT. The minima and tops given here were then relaxed in r²SCAN+rVV10, with every atom free and the cell fixed, the tops by a climbing elastic band. The atom was also dropped into the widest channel in r²SCAN+rVV10 itself. The path is the lowest over all those hops, which may be joined through copies by symmetry. Hops that looked far lower than the highest weren't climbed. No path was tried on which the atom stays behind in place of one of the sheet's, so a lower route may exist.", "lab_check": "The barriers are unchecked, as we found no measured one for a metal's passage through a known opening. Against related measurements, mostly on supported sheets or bulk crystals, r²SCAN+rVV10 missed two of our marks. Taking a top under the free atom's energy plus 0.3 eV as passable, it gave 4 of 5 reported outcomes (3 of them inferred with DFT's help), but not the only one that was blocked, Au at bilayer silica. For K on graphene it gave a binding 46% (0.46 eV) stronger, and a height just over 7% lower, than those on graphite, against marks of 25% and 7%. It met our marks on 6 bond lengths in graphene's holes (1.2% off on average; 4 are EXAFS fits of N-doped carbon powders) and on adatoms' sites and magnetism (5 of 6 right, but not Co's site).", "known_errors": "The search can miss a lower path or minimum. A second one, with other random starts and twice the effort, moved 5 of 58 random cases' barriers by over 0.1 eV: one down by 0.4 eV (53%), and four up by 8 to 14%. Another learned potential led DFT to a barrier over 0.1 eV lower in 2 of 27 (by 4 to 5%), and to such a deeper minimum in 1 of 28 (by 7% of its binding). Cells about twice as large moved 10 barriers by 0.05 eV on average (1.5% of their mean, but 45% of the smallest), and their binding energies by up to 7%, though the cases that depend most on the k-mesh weren't among them. In 4 cases VASP, on the same structures, differed by up to 0.02 eV in the barrier (at most 8%) and up to 0.13 eV in the binding energy (29% of that one).", "definitions": "A minimum counts if the guest has pulled none of the sheet's atoms from its place and lies within 3.1 Å of the defect's axis, or else only where no other was found. A landing is the lowest such one that an atom dropped from that side relaxed into, which can lie within the sheet, or at which the proposed paths stopped at over 0.5 Å from the middle on that side, if the way from there has the same top. A barrier is the path's top over that landing, so it leaves out the energy to get away again afterwards. The binding energy is the free atom's and the empty sheet's, less that of the deepest minimum that counts, which needn't lie on the path. A height is over the sheet's middle plane, as that lies about the atom. The solid metal is hcp Sc.", "empty_sheet": {"cell": "B48N48", "unstrained_lattice_constant_A": 2.499, "faces_are_alike": false, "widest_straight_channel_radius_to_the_nuclei_A": 1.59, "buckling_A": 2.13, "cell_moment_muB": {"r²SCAN+rVV10": 0.0, "HSE06+rVV10": 0.0, "rev-vdW-DF2": 0.0, "RPBE": 0.0}, "highest_filled_and_lowest_empty_level_from_the_upper_vacuum_eV": {"r²SCAN+rVV10": [-5.38, -2.05], "HSE06+rVV10": [-5.95, -1.81]}, "about": "The cell holds two opposed boundaries, 9.7 Å apart, and its sides were relaxed before the guest came. The second has the other element's like bonds, and the levels can be its."}, "free_atom_moment_muB": {"r²SCAN+rVV10": 1.0, "HSE06+rVV10": 1.0, "rev-vdW-DF2": 1.0, "RPBE": 1.0}, "outcome": "In r²SCAN+rVV10 the cell's moment is 3 μB at the upper landing and 1 at the top, so the barrier assumes that the spin changes freely on the way.", "energies": {"barrier_from_above_eV": {"r²SCAN+rVV10": 2.91, "HSE06+rVV10": 2.98, "rev-vdW-DF2": 2.74, "RPBE": 2.61}, "barrier_from_below_eV": {"r²SCAN+rVV10": 3.3, "HSE06+rVV10": 3.45, "rev-vdW-DF2": 3.32, "RPBE": 3.03}, "binding_energy_eV": {"r²SCAN+rVV10": 1.6, "HSE06+rVV10": 1.34, "rev-vdW-DF2": 1.67, "RPBE": 0.96}, "top_over_the_free_atom_eV": {"r²SCAN+rVV10": 1.7, "HSE06+rVV10": 2.12, "rev-vdW-DF2": 1.65, "RPBE": 2.07}, "deepest_minimum_over_the_solid_metal_eV": {"r²SCAN+rVV10": 2.6}, "top_over_the_solid_metal_eV": {"r²SCAN+rVV10": 5.9}, "deepest_minimum_over_an_adatom_on_the_perfect_sheet_eV": {"r²SCAN+rVV10": -0.95, "HSE06+rVV10": -1.05, "rev-vdW-DF2": -1.14, "RPBE": -1.02}, "top_over_an_adatom_on_the_perfect_sheet_eV": {"r²SCAN+rVV10": 2.35, "HSE06+rVV10": 2.4, "rev-vdW-DF2": 2.18, "RPBE": 2.01}}, "agreement": {"barrier_from_above": "The 4 functionals span 0.37 eV (13% of r²SCAN+rVV10's value), and agree on the sign.", "binding_energy": "The 4 functionals span 0.71 eV (44% of r²SCAN+rVV10's value), and agree on the sign.", "top_over_the_free_atom": "The 4 functionals span 0.47 eV (28% of r²SCAN+rVV10's value), and agree on the sign."}, "rates": {"about": "log₁₀ of the passages a second of an atom at the upper landing, by Arrhenius's law with an assumed, and not calculated, attempt frequency of 10¹³ per second. It leaves out getting away on the far side, and the atom's leaving by easier ways.", "at_100_C": {"r²SCAN+rVV10": -26.3, "HSE06+rVV10": -27.2, "rev-vdW-DF2": -24.0, "RPBE": -22.3, "spread_in_decades": 5.0}, "at_400_C": {"r²SCAN+rVV10": -8.8, "HSE06+rVV10": -9.3, "rev-vdW-DF2": -7.5, "RPBE": -6.5, "spread_in_decades": 2.8}}, "landing_from_above": {"height_A": 2.01, "nearest_neighbours_A": {"N": [2.38], "B": [2.57, 2.57, 2.67, 2.67]}, "guest_hirshfeld_moment_muB": 1.88, "guest_bader_charge_e": 0.75, "largest_move_of_a_sheet_atom_A": 0.06, "cell_moment_muB": {"r²SCAN+rVV10": 3.0, "HSE06+rVV10": 3.0, "rev-vdW-DF2": 3.0, "RPBE": 3.0}, "highest_filled_and_lowest_empty_level_from_the_upper_vacuum_eV": {"r²SCAN+rVV10": [-3.37, -2.34], "HSE06+rVV10": [-3.59, -2.24]}}, "landing_from_below": {"height_A": -1.71, "nearest_neighbours_A": {"B": [2.24, 2.24, 2.69], "N": [2.46, 2.46, 2.49, 2.49]}, "guest_hirshfeld_moment_muB": 0.89, "guest_bader_charge_e": 0.97, "largest_move_of_a_sheet_atom_A": 0.31, "cell_moment_muB": {"r²SCAN+rVV10": 1.0, "HSE06+rVV10": 1.0, "rev-vdW-DF2": 1.0, "RPBE": 1.0}, "highest_filled_and_lowest_empty_level_from_the_upper_vacuum_eV": {"r²SCAN+rVV10": [-3.3, -2.57], "HSE06+rVV10": [-3.45, -2.06]}}, "top_of_the_path": {"height_A": 0.11, "nearest_neighbours_A": {"N": [1.94, 2.2, 2.32], "B": [2.08, 2.2, 2.22, 2.35, 2.72]}, "guest_hirshfeld_moment_muB": 0.31, "guest_bader_charge_e": 1.64, "sheet_bonds_opened": ["B–N from 1.52 to 3.62 Å"], "largest_move_of_a_sheet_atom_A": 1.95, "cell_moment_muB": {"r²SCAN+rVV10": 1.0, "HSE06+rVV10": 1.0, "rev-vdW-DF2": 1.0, "RPBE": 1.0}, "highest_filled_and_lowest_empty_level_from_the_upper_vacuum_eV": {"r²SCAN+rVV10": [-3.78, -2.72], "HSE06+rVV10": [-4.12, -2.55]}, "energy_of_bending_the_sheet_alone_eV": 7.66}, "path": {"about": "From above to below, in r²SCAN+rVV10. Energies count from the landing from above, and the images' include the smearing's entropy.", "steps": [{"minimum_eV": 0.0, "height_A": 2.01, "nearest_neighbours_A": {"N": [2.38], "B": [2.57, 2.57, 2.67, 2.67]}}, {"hop": "not climbed, as it looked far lower than the highest"}, {"minimum_eV": 0.06, "height_A": 2.02, "nearest_neighbours_A": {"N": [2.35, 2.54], "B": [2.36, 2.51, 2.73]}}, {"hop": "climbed", "top_eV": 2.91, "images_height_A": [2.02, 1.69, 1.71, 1.83, 1.72, 0.11, -1.57, -1.84, -1.81], "images_eV": [0.06, 0.21, 0.22, 0.74, 1.61, 2.91, 0.79, -0.06, -0.2], "images_cell_moment_muB": [1.0, 1.0, 1.0, 1.0, 1.0, 1.0, 1.0, 3.0, 3.0]}, {"minimum_eV": -0.2, "height_A": -1.81, "nearest_neighbours_A": {"N": [2.49, 2.49, 2.54], "B": [2.54, 2.54, 2.55, 2.55]}}, {"hop": "not climbed, as it looked far lower than the highest"}, {"minimum_eV": -0.39, "height_A": -1.71, "nearest_neighbours_A": {"B": [2.24, 2.24, 2.69], "N": [2.46, 2.46, 2.49, 2.49]}}], "crosses_this_far_from_the_axis_A": 0.6}, "structures": {"about": "Cartesian positions in Å, from r²SCAN+rVV10, of the guest and of 24 of the sheet's atoms about its way.", "cell": [[13.252, 0.0, 0.0], [0.0, 19.331, 0.0], [0.0, 0.0, 14.0]], "empty": ["N 2.84 1.18 1.08", "B 0.93 -3.14 0.40", "B 1.44 0.83 1.02", "B 1.44 -0.83 1.02", "N 0.45 -1.79 0.70", "B 3.67 0.00 1.03", "N 2.84 -1.18 1.08", "B -0.96 -1.41 0.66", "N -3.78 -1.18 1.08", "B -3.30 -2.42 0.64", "N -1.87 -2.55 0.48", "B -2.95 0.00 1.03", "N -1.51 0.00 0.80", "N -3.78 1.18 1.08", "B -3.30 2.42 0.64", "B -1.41 -3.88 0.17", "N -1.87 2.55 0.48", "B -1.41 3.88 0.17", "N 0.45 1.79 0.70", "B -0.96 1.41 0.66", "B 0.93 3.14 0.40", "N 0.00 4.20 0.11", "N 2.35 3.44 0.35", "B 3.33 2.42 0.64"], "landing_from_above": ["Sc -0.17 0.01 2.79", "N 2.86 1.17 1.05", "B 0.93 -3.16 0.46", "B 1.46 0.81 0.98", "B 1.46 -0.81 0.98", "N 0.44 -1.80 0.75", "B 3.69 0.00 0.99", "N 2.86 -1.17 1.05", "B -0.97 -1.44 0.69", "N -3.78 -1.18 1.07", "B -3.30 -2.43 0.64", "N -1.88 -2.57 0.48", "B -2.96 0.00 1.02", "N -1.50 0.00 0.81", "N -3.78 1.18 1.07", "B -3.30 2.43 0.64", "B -1.41 -3.91 0.20", "N -1.88 2.57 0.48", "B -1.41 3.91 0.20", "N 0.44 1.80 0.75", "B -0.97 1.45 0.69", "B 0.93 3.16 0.46", "N 0.00 4.21 0.16", "N 2.35 3.45 0.40", "B 3.33 2.42 0.65"], "landing_from_below": ["Sc 1.65 -0.01 -0.75", "N 2.83 1.16 1.07", "B 0.93 -3.09 0.32", "B 1.40 0.80 1.33", "B 1.40 -0.80 1.33", "N 0.46 -1.71 0.61", "B 3.69 0.00 1.00", "N 2.83 -1.15 1.08", "B -0.97 -1.38 0.62", "N -3.78 -1.18 1.12", "B -3.30 -2.41 0.64", "N -1.87 -2.53 0.44", "B -2.96 0.00 1.05", "N -1.53 0.00 0.79", "N -3.78 1.18 1.10", "B -3.30 2.41 0.62", "B -1.41 -3.86 0.13", "N -1.87 2.53 0.42", "B -1.41 3.86 0.10", "N 0.46 1.72 0.60", "B -0.97 1.38 0.61", "B 0.93 3.09 0.30", "N 0.00 4.15 0.02", "N 2.35 3.40 0.27", "B 3.32 2.39 0.59"], "top_of_the_path": ["Sc -0.49 0.36 0.35", "N 2.92 0.98 -0.60", "B 0.87 -3.10 0.93", "B 1.50 0.71 -0.57", "B 1.42 -0.72 0.50", "N 0.34 -1.70 1.01", "B 3.69 -0.01 0.10", "N 2.82 -1.01 0.66", "B -1.10 -1.57 1.55", "N -3.91 -1.13 1.44", "B -3.40 -2.46 1.43", "N -1.96 -2.71 1.50", "B -3.00 -0.02 1.32", "N -1.67 -0.25 1.78", "N -3.64 1.15 0.62", "B -3.22 2.31 -0.14", "B -1.47 -4.00 1.11", "N -1.85 2.53 -0.67", "B -1.37 3.91 -0.71", "N 0.52 1.77 -1.01", "B -0.97 1.55 -1.28", "B 1.02 3.12 -0.89", "N 0.04 4.19 -0.84", "N 2.44 3.38 -0.78", "B 3.40 2.30 -0.63"]}, "run_times": ["relaxation with r²SCAN+rVV10 in our DFT code (2 atoms): 4 s on 8 vCPUs (AMD EPYC).", "starting structures, relaxed by the learned potential PET-MAD-S 1.6 (96 atoms): 117 s on 4 vCPUs (AMD EPYC).", "relaxation with r²SCAN+rVV10 in our DFT code (96 atoms): 33 s on 16 vCPUs (AMD EPYC).", "r²SCAN+rVV10 relaxations in our DFT code, with searches for lower electronic states, 12 runs (96 to 97 atoms): 25 to 1,861 s each on 16 vCPUs (AMD EPYC, Intel Xeon).", "a search for resting places and paths, by the learned potential PET-MAD-S 1.6 (97 atoms): 1,575 s on 8 vCPUs (AMD EPYC).", "r²SCAN+rVV10 climbing elastic band in our DFT code, with a search for lower electronic states at its top (97 atoms): 3,455 s on 16 vCPUs (Intel Xeon).", "single points in our DFT code, with searches for lower electronic states, by r²SCAN+rVV10, rev-vdW-DF2, RPBE, 5 runs (1 to 97 atoms): 63 to 683 s each on 16 vCPUs (AMD EPYC, Intel Xeon).", "HSE06+rVV10 single point in our DFT code, started from r²SCAN+rVV10's, with searches for lower electronic states, 3 runs (97 atoms): 22 to 58 s each on one H100.", "single points in our DFT code, with searches for lower electronic states, by r²SCAN+rVV10 (96 atoms): 225 s on 16 vCPUs (Intel Xeon).", "HSE06+rVV10 single point in our DFT code, started from r²SCAN+rVV10's, with searches for lower electronic states, 2 runs (1 to 96 atoms): 18 s each on one H200.", "r²SCAN+rVV10 relaxation of the solid metal in our DFT code (2 atoms): 41 s on 8 vCPUs (Intel Xeon)."]}